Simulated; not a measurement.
{"formula": "Zn3Mn3O8", "space_group": "C2/m", "property": "magnetic ordering temperature, exchange couplings and magnons", "method": {"name": "r²SCAN+U (U = 1.7 eV on Mn) fit to collinear orders' energies, with a classical Monte Carlo", "program": "The DFT code and UppASD 6.0.2", "known_error": "On oxides and fluorides with a U it was mostly too low, and came within a quarter of the measured ordering temperature for 7 of 9 in our first test but only 1 of 11 in a second, where it gave 0.1 to 2 times the measured one, and it was far too high for a ferromagnetic iodide."}, "notes": ["The couplings are from the energies of collinear orders, with the relaxed crystal held. 25 runs were made, in cells of up to 28 atoms. The k-meshes have 64 to 125 points.", "The Curie–Weiss temperature is much rougher than an ordering temperature, and can have the wrong sign where couplings compete.", "A coupling's neighbours are the number of such pairs that an atom of its first site has, on average.", "With a U the couplings and magnons may still be too strong. Classical spins order too low, which can hide that in the temperature.", "An element's sites are numbered as they come in the structure.", "The remaining notes are on the crystal's structure and ground state.", "In our tests on oxides, the gap in r²SCAN with a U missed measured ones by 0.5 eV on average, and was about as often too wide as too narrow.", "r²SCAN+U can choose the wrong magnetic order, or give one to a crystal that really has none."], "structure": {"cell": {"a": 10.11, "b": 5.973, "c": 6.009, "beta": 125.43}, "sites": [["Zn", "2a", 0, 0, 0], ["Zn", "4i", 0.3747, 0, 0.6008], ["Mn", "2c", 0, 0, 0.5], ["Mn", "4e", 0.25, 0.25, 0], ["O", "4i", 0.2311, 0, 0.718], ["O", "4i", 0.2462, 0, 0.1993], ["O", "8j", 0.0135, 0.2259, 0.7434]], "relaxed_in": "r²SCAN+U (U = 1.7 eV on Mn)", "starting_structure": "a guess, made by putting other elements into another crystal's structure, and relaxing or resizing it with learned potentials"}, "values": {"curie_temperature_K": 122, "mean_field_temperature_K": 211, "curie_weiss_temperature_K": 210, "model_keeps_the_order": true, "magnon_bandwidth_meV": 45, "spin_wave_stiffness_meV_Å2": 40, "exchange_stiffness_pJ_per_m": 1.2, "mean_spins_with_what_they_induce_μB": {"Mn1": 3.0, "Mn2": 4.0}, "chief_couplings": [{"pair": "Mn1–Mn2", "distance_Å": 2.97, "neighbours": 4, "J_meV": 11.5}, {"pair": "Mn1–Mn2", "distance_Å": 5.14, "neighbours": 4, "J_meV": 0.32}, {"pair": "Mn1–Mn2", "distance_Å": 5.17, "neighbours": 4, "J_meV": -0.18}, {"pair": "Mn2–Mn2", "distance_Å": 2.99, "neighbours": 2, "J_meV": 14.5}, {"pair": "Mn2–Mn2", "distance_Å": 5.14, "neighbours": 2, "J_meV": -0.09}, {"pair": "Mn2–Mn2", "distance_Å": 5.87, "neighbours": 2, "J_meV": 0.47}, {"pair": "Mn2–Mn2", "distance_Å": 5.95, "neighbours": 2, "J_meV": 1.9}, {"pair": "Mn2–Mn2", "distance_Å": 5.95, "neighbours": 2, "J_meV": -0.4}, {"pair": "Mn2–Mn2", "distance_Å": 5.97, "neighbours": 2, "J_meV": 0.6}, {"pair": "Mn2–Mn2", "distance_Å": 6.01, "neighbours": 2, "J_meV": 0.7}, {"pair": "Mn1–Mn1", "distance_Å": 5.87, "neighbours": 4, "J_meV": -0.21}, {"pair": "Mn1–Mn1", "distance_Å": 6.01, "neighbours": 2, "J_meV": -0.45}]}, "ground_state": {"method": "r²SCAN+U", "program": "dft", "energy_above_hull_meV_per_atom": 15, "magnetic_order": "ferromagnetic"}, "notes_on_the_results": {"notes": ["They are fitted to E = −Σ J e·e over pairs of unit vectors, so a positive J favours parallel spins. There are 16 couplings, out to 6.0 Å, which take in those of longer bonds. Of the couplings, 4 are too small to tell from none, and taken as none. The fit misses the energies by 0.09 meV per spin, where those energies span 38 meV per spin.", "All of one atom's couplings add up to: Mn1 +44.7, Mn2 +58.5 meV.", "In the model this order is stable against every small turn, so no spiral, canting or other order lies lower.", "The magnons are from linear spin-wave theory without anisotropy. Their stiffness is the geometric mean of three principal values that run from 12 to 76 meV Å².", "With the same couplings, quantum spins that all had one S would have mean-field and Curie–Weiss temperatures (S + 1)/S times as large as these classical ones. But the model's moments differ in size, and if the real spins do too, no such factor holds.", "The remaining notes are on the crystal's structure and ground state.", "The gap depends on the magnetic order: on the k-points of the final runs in r²SCAN+U, an order with opposed spins at +1.9 meV per Mn has a gap about 0.4 eV wider than the given order's."]}, "run_times": {"this_property": ["r²SCAN+U single point, 2 runs (14 atoms, 5×5×5 k-mesh, spin-polarised): 23 to 24 s each on 4 vCPUs (AMD EPYC).", "r²SCAN+U single point, 23 runs (spin-polarised): from 12 s to 29 s (both of those: 28 atoms, 64 k-points) on 16 vCPUs (AMD EPYC), summing to 7.9 min.", "UppASD, classical Heisenberg Monte Carlo temperature scan with the model's ground state and spin waves (3 spins and 29 couplings per cell, supercells of some thousands of spins): 18 s on 16 vCPUs (AMD EPYC).", "Together these used 2.2 vCPU-hours."]}}